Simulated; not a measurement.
{"formula": "C11H14ClNO3S", "space_group": "P-1", "property": "orbital make-up of the electronic states", "method": {"name": "r²SCAN+rVV10, with Löwdin's projections of the states", "program": "our DFT code", "known_error": "In our tests on 61 crystals, our DFT code and VASP agreed within 0.05 eV on a centre and 1 point on a share nine times in ten, but another choice of orbitals often changes a share by 10 to 60% of itself, and typically moves a centre by 0.1 eV, or by 0.3 for an early metal's d and 0.7 for a metal's p."}, "notes": ["Our DFT code projects the states on free atoms' orbitals, made orthogonal by Löwdin's method, and our own script averages over energy, so counts and shares are approximate.", "A shell's centre is the mean energy of the middle 80% of its filled states, over all its element's atoms, and its marks are the means around their 10% and 90% points. Its count includes its share of the bonds, so a formally empty shell has one too.", "Energies are from the valence-band top, and states are counted down to −12 eV. A shell may have gaps between its marks, so its centre is a mean and needn't be a level. Weight in a distant band can pull a mark far out, and the centre too.", "The shares of the highest filled and the lowest empty state are means over any states that are degenerate with them. Those within 0.3 eV can differ, since a flatter band nearby can outweigh that state.", "The rest of the states lies in shells that aren't named, such as most elements' outer s, or in no orbital, as between the atoms.", "The remaining notes are on the crystal's structure and ground state.", "In a crystal of molecules, the gap in r²SCAN+rVV10 was typically 35 to 45% narrower than by G₀W₀ in our tests."], "caution": "Some of these results are doubtful; see the notes after them.", "structure": {"cell": {"a": 8.689, "b": 8.754, "c": 8.748, "alpha": 103.38, "beta": 105.6, "gamma": 93.52}, "sites": [["C", "2i", 0.0294, 0.2716, 0.1143], ["C", "2i", 0.039, 0.8388, 0.8232], ["C", "2i", 0.0427, 0.7195, 0.0448], ["C", "2i", 0.1796, 0.938, 0.9176], ["C", "2i", 0.1817, 0.8214, 0.1424], ["C", "2i", 0.2513, 0.9294, 0.077], ["C", "2i", 0.2742, 0.2823, 0.7611], ["C", "2i", 0.2751, 0.3788, 0.5117], ["C", "2i", 0.3421, 0.5712, 0.7866], ["C", "2i", 0.3556, 0.404, 0.6961], ["C", "2i", 0.4672, 0.6175, 0.2743], ["H", "2i", 0.0155, 0.1523, 0.3008], ["H", "2i", -0.008, 0.6339, 0.0954], ["H", "2i", 0.1378, 0.3514, 0.1872], ["H", "2i", 0.1452, 0.2907, 0.729], ["H", "2i", 0.1508, 0.404, 0.4934], ["H", "2i", 0.215, 0.5834, 0.7712], ["H", "2i", 0.2348, 0.0228, 0.8694], ["H", "2i", 0.2891, 0.1614, 0.7048], ["H", "2i", 0.2734, 0.2579, 0.4417], ["H", "2i", 0.3212, 0.3067, 0.8947], ["H", "2i", 0.3354, 0.46, 0.4619], ["H", "2i", 0.4042, 0.5964, 0.9175], ["H", "2i", 0.3925, 0.6586, 0.7364], ["H", "2i", 0.4679, 0.1519, 0.5671], ["O", "2i", 0.1552, 0.696, 0.3767], ["O", "2i", 0.288, 0.9724, 0.4549], ["O", "2i", 0.3552, 0.5224, 0.1793], ["N", "2i", 0.4397, 0.7601, 0.3669], ["S", "2i", 0.2577, 0.814, 0.3485], ["Cl", "2i", 0.4272, 0.055, 0.188]], "relaxed_in": "r²SCAN+rVV10", "starting_structure": "a measured one from the Crystallography Open Database"}, "values": {"filled_shells": {"C 2p": {"electrons_per_atom": 2.9, "centre_eV": -4.17, "lower_mark_eV": -8.9, "upper_mark_eV": -1.1}, "H 1s": {"electrons_per_atom": 0.7, "centre_eV": -5.12, "lower_mark_eV": -11.1, "upper_mark_eV": -2.2}, "O 2p": {"electrons_per_atom": 4.7, "centre_eV": -3.2, "lower_mark_eV": -6.5, "upper_mark_eV": -0.7}, "N 2p": {"electrons_per_atom": 4.1, "centre_eV": -5.52, "lower_mark_eV": -10.8, "upper_mark_eV": -1.0}, "S 3p": {"electrons_per_atom": 1.6, "centre_eV": -7.46, "lower_mark_eV": -11.0, "upper_mark_eV": -4.1}, "Cl 3p": {"electrons_per_atom": 5.0, "centre_eV": -2.8, "lower_mark_eV": -6.1, "upper_mark_eV": -0.8}}, "shares_within_0.3_eV_of_the_valence_band_top_percent": {"O 2p": 44, "C 2p": 40, "Cl 3p": 7, "N 2p": 4, "H 1s": 3, "the rest": 3}, "shares_within_0.3_eV_of_the_conduction_band_bottom_percent": {"C 2p": 77, "S 3p": 5, "O 2p": 5, "Cl 3p": 2, "N 2p": 1, "H 1s": 1, "the rest": 9}, "shares_of_the_highest_filled_state_percent": {"C 2p": 70, "Cl 3p": 16, "O 2p": 10, "N 2p": 1, "H 1s": 1, "the rest": 1}, "shares_of_the_lowest_empty_state_percent": {"C 2p": 78, "S 3p": 5, "O 2p": 5, "Cl 3p": 1, "H 1s": 1, "N 2p": 1, "the rest": 9}}, "ground_state": {"method": "r²SCAN+rVV10", "program": "our DFT code", "energy_above_hull_meV_per_atom": 226, "magnetic_order": "none"}, "notes_on_the_results": {"notes": ["What a shell has below the lowest energy that is counted, as in the 2s bands of N, O and F, is left out, so its count can be short. That limit may run through a band here, so the marks and centres of H 1s, N 2p and S 3p may depend on it.", "The remaining notes are on the crystal's structure and ground state.", "Its volume ends 8% smaller and its cell's c ends 6% shorter than in the measured structure from which it began. The calculation leaves out thermal and zero-point expansion."]}, "run_times": {"this_property": ["Our DFT code, r²SCAN+rVV10 single point with density of states (62 atoms, 3×3×3 k-mesh, 7×7×7 k-mesh for the density of states): 4.0 min on 16 vCPUs (Intel Xeon)."]}}